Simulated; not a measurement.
{"formula": "NaNbB4", "space_group": "P6/mmm", "property": "Bader charges", "method": {"name": "r²SCAN, with Bader's analysis of the density", "program": "our DFT code", "known_error": "In our tests on over 100 crystals, our DFT code's and VASP's mean charges of an element differed by 0.01 e in the median, and by about 0.3 e at most, in perchlorates, where our DFT code's match a calculation with all the electrons."}, "notes": ["A Bader charge is not an oxidation state: in a salt it's usually smaller, and in an alloy it also counts how the atoms share the space.", "Our own script averages the atoms' charges, and gives any maximum of the density on a bond between two like atoms of a non-metal or metalloid to those atoms.", "Electrons between the atoms, as in an electride, count as an atom's unless the density has a maximum there."], "structure": {"cell": {"a": 3.051, "c": 7.674}, "sites": [["Na", "1a", 0, 0, 0], ["Nb", "1b", 0, 0, 0.5], ["B", "4h", "1/3", "2/3", 0.2826]], "relaxed_in": "r²SCAN", "starting_structure": "a calculated one from the Open Quantum Materials Database"}, "values": {"mean_charges_e": {"Na": 0.81, "Nb": 1.54, "B": -0.59}, "mean_basin_volumes_Å3": {"Na": 8.4, "Nb": 11.1, "B": 10.6}}, "ground_state": {"method": "r²SCAN", "program": "our DFT code", "energy_above_hull_meV_per_atom": 21, "magnetic_order": "none"}, "run_times": {"this_property": ["Our DFT code, r²SCAN single point with Bader charges (6 atoms, 1,792 k-points): 10 s on 4 vCPUs (Intel Xeon)."]}}